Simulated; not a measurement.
{"formula": "AgCd2AlS4", "space_group": "I-42m", "property": "electronic permittivity and Born charges", "method": {"name": "HSE06 perturbation theory, with the ions held, on the structure from r²SCAN", "program": "dft", "known_error": "In our tests of HSE06 on 19 crystals without moments, the electronic permittivity was typically 2% from the measured one, and at worst 35% too low."}, "notes": ["The indices and the reflectance, at normal incidence, hold well below the gap and above the vibrations, and the polarisability is by Clausius and Mossotti's relation. A single permittivity is a mean over directions, and the single index and the reflectance follow from the mean electronic permittivity. The principal indices are listed lowest first, and the birefringence is their spread.", "Tensors have x along a and y in the plane of a and b, and a Born tensor is that of the atom at its site's listed position, with a row for each direction of the field.", "The structure's stability wasn't tested in HSE06.", "The remaining notes are on the crystal's structure and ground state.", "r²SCAN puts Cu's and Ag's filled d levels too high, so such a compound's gap is typically 0.6 to 1.1 eV too narrow, and can close."], "structure": {"cell": {"a": 5.821, "c": 10.988}, "sites": [["Ag", "2a", 0, 0, 0], ["Cd", "4d", 0, 0.5, 0.25], ["Al", "2b", 0, 0, 0.5], ["S", "8i", 0.227, 0.227, 0.3843]], "relaxed_in": "r²SCAN", "starting_structure": "a calculated one, made by putting other elements into a structure from the Materials Project or the Crystallography Open Database and relaxing it with the learned potential PET-OMat"}, "values": {"electronic_permittivity": 5.05, "refractive_index": 2.25, "principal_refractive_indices": [2.225, 2.26, 2.26], "birefringence": 0.035, "reflectance_below_the_gap": 0.148, "electronic_polarisability_Å3_per_formula_unit": 25.5, "electronic_permittivity_tensor": [[5.11, 0, 0], [0, 5.11, 0], [0, 0, 4.95]], "born_charges_e": [{"site": "Ag", "mean": 1.09, "tensor": [[1.2, 0, 0], [0, 1.2, 0], [0, 0, 0.87]]}, {"site": "Cd", "mean": 2.22, "tensor": [[2.21, 0, 0], [0, 2.21, 0], [0, 0, 2.24]]}, {"site": "Al", "mean": 2.56, "tensor": [[2.54, 0, 0], [0, 2.54, 0], [0, 0, 2.59]]}, {"site": "S", "mean": -2.02, "tensor": [[-2.04, -0.02, 0.38], [-0.02, -2.04, 0.38], [0.35, 0.35, -1.99]]}]}, "ground_state": {"method": "r²SCAN", "program": "dft", "energy_above_hull_meV_per_atom": 0, "magnetic_order": "none"}, "run_times": {"this_property": ["HSE06 single point (8 atoms, 3×3×3 k-mesh): 10 s on 16 vCPUs (AMD EPYC).", "HSE06 DFPT permittivity and Born charges with their ground state (8 atoms, 3×3×3 k-mesh, 4×4×4 k-mesh for the field's response in a reduced basis, 2×2×2 k-mesh for the exact exchange in that response): 11 min on 16 vCPUs (AMD EPYC).", "Together these used 3.0 vCPU-hours."]}}